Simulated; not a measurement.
{"material": "3 layers of MoSe₂, stacked as AbA BcB CaC, with added electrons or holes", "series": ["3 layers of MoSe₂, stacked as AbA BcB CaC: the density of added electrons changes"], "method": "Plane-wave PAW DFT in VASP, for free-standing layers, in r²SCAN+rVV10, rev-vdW-DF2, rev-vdW-DF2 with spin–orbit coupling and LDA at 380 eV and 27×27 k-points. Each method's structures were relaxed with no field or carriers, and their atoms are held, so only the electrons respond. Electrons are added, or for a negative density taken away, with Fermi–Dirac fillings at 300 K and a truncated Coulomb interaction. So their field is the same on both sides, as between two distant, equal gates. A point is null where that field would pull the electrons out into the vacuum. Energies are the electrons' free energies. There is no magnetism, and spin–orbit coupling only where it's named, though it can decide which valleys the carriers fill. VASP's BRMIX warning comes at the first mixing, since the runs start from neutral atoms. Each layer's type of structure is assumed, and it may never have been made in that form. The FFT grids are set by hand, so that compared runs share them, and VASP warns wherever one is under its accurate size.", "definitions": "A stacking's letters are its planes' sites from the bottom, with capitals for the anions and a space between layers. The potential's step is the electrostatic potential in the vacuum above less that below, and so is positive where the dipole points up. With carriers, each side's sloping potential is carried on to the plane midway between the outermost atoms. Each list runs over the stated points.", "known_errors": ["Against measurements, r²SCAN+rVV10's mean absolute error, as a share of their mean, is 38% for the steps of MoS₂'s and WSe₂'s bilayers with up to 5×10¹² carriers/cm² (Deb et al., arXiv:2206.12215; 9 values, mostly too high; 82% in changes between like cases, with 8 of 13 the right way; mark missed). The marks are our own, and were set beforehand. In rev-vdW-DF2 with spin–orbit coupling the error is 52%, with 13 of those changes the right way. Those devices had one gate, where this calculation has two, and their authors warn that the probe underestimates the step under a gate.", "With the atoms held, the lattice's own response is missing."], "added_electrons_1e13_per_cm2": [-3, -1, -0.3, 0, 0.3, 1, 3], "stack": {"potential's_step_mV": {"r²SCAN+rVV10": [-45.0, -77.0, -91.6, -98.4, -85.2, -60.0, -22.8], "rev-vdW-DF2": [-55.2, -88.2, -102.4, -108.9, -99.7, -80.6, -41.6], "rev-vdW-DF2 with spin–orbit coupling": [-48.6, -87.7, -102.4, -109.0, -99.8, -80.6, -41.5], "LDA": [-83.2, -117.9, -132.4, -139.0, -130.0, -110.7, -67.7]}, "carriers'_share_on_each_layer_from_the_bottom": {"r²SCAN+rVV10": [[0.19, 0.51, 0.29], [0.16, 0.56, 0.28], [0.15, 0.57, 0.28], null, [0.41, 0.43, 0.16], [0.4, 0.41, 0.18], [0.4, 0.35, 0.25]], "rev-vdW-DF2": [[0.17, 0.53, 0.3], [0.15, 0.57, 0.29], [0.14, 0.58, 0.28], null, [0.38, 0.46, 0.17], [0.37, 0.44, 0.18], [0.37, 0.41, 0.22]], "rev-vdW-DF2 with spin–orbit coupling": [[0.18, 0.51, 0.32], [0.15, 0.56, 0.29], [0.14, 0.57, 0.29], null, [0.38, 0.45, 0.17], [0.37, 0.44, 0.18], [0.37, 0.41, 0.22]], "LDA": [[0.16, 0.55, 0.3], [0.14, 0.57, 0.3], [0.13, 0.57, 0.3], null, [0.39, 0.45, 0.16], [0.39, 0.44, 0.17], [0.38, 0.41, 0.2]]}, "Fermi_level_over_the_carriers'_band_edge_meV": {"r²SCAN+rVV10": [-66.0, -8.0, 32.0, null, -73.0, -41.0, -9.0], "rev-vdW-DF2": [-63.0, -7.0, 33.0, null, -70.0, -36.0, -2.0], "rev-vdW-DF2 with spin–orbit coupling": [-60.0, -7.0, 33.0, null, -62.0, -28.0, 7.0], "LDA": [-67.0, -8.0, 32.0, null, -67.0, -34.0, 1.0]}}, "r²SCAN+rVV10_structure_of_the_stack": {"cell_A": [[2.8598, -1.6511, 0.0], [2.8598, 1.6511, 0.0], [0.0, 0.0, 31.0]], "fractional_positions": {"Se": "0.0000 0.0000 0.2345; 0.0000 0.0000 0.3416; 0.3333 0.3333 0.4464; 0.3333 0.3333 0.5536; 0.6667 0.6667 0.6584; 0.6667 0.6667 0.7655", "Mo": "0.3333 0.3333 0.2880; 0.6667 0.6667 0.5000; 0.0000 0.0000 0.7120"}}, "run_times": ["r²SCAN+rVV10 relaxation in VASP, 2 runs (3 atoms): 43 to 107 s each on 8 vCPUs (AMD EPYC).", "r²SCAN+rVV10 relaxation in VASP (9 atoms): 284 s on 16 vCPUs (Intel Xeon).", "r²SCAN+rVV10 single point with carriers in VASP, 7 runs (9 atoms): 145 to 408 s each on 32 vCPUs (AMD EPYC, Intel Xeon).", "rev-vdW-DF2 relaxation in VASP, 2 runs (3 to 9 atoms): 89 to 247 s each on 8 vCPUs (AMD EPYC).", "rev-vdW-DF2 single point with carriers in VASP, 7 runs (9 atoms): 88 to 114 s each on 32 vCPUs (AMD EPYC).", "rev-vdW-DF2 single point with carriers and spin–orbit coupling in VASP, 7 runs (9 atoms): 1,214 to 1,966 s each on 32 vCPUs (AMD EPYC, Intel Xeon).", "LDA relaxation in VASP, 2 runs (3 to 9 atoms): 33 to 134 s each on 8 vCPUs (AMD EPYC, Intel Xeon).", "LDA single point with carriers in VASP, 7 runs (9 atoms): 44 to 139 s each on 32 vCPUs (AMD EPYC, Intel Xeon)."]}